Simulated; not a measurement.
{"formula": "SrCoNpO5", "space_group": "C2/c", "property": "effective masses", "method": {"name": "r²SCAN+U without spin–orbit coupling or phonons, as the bare bands' conductivity masses, averaged over each edge's carriers at 300 K", "program": "The DFT code and BoltzTraP2 26.3.1"}, "notes": ["A carrier's mass is the harmonic mean over directions.", "The distance to the next band is the least at one k-point, among the states within 0.1 eV of the edge.", "A density-of-states mass is that of one band with both spins which would hold as many carriers.", "The moments are held in their order, which a real crystal may have lost at 300 K. Another order, even of nearly the same energy, can halve or double a heavy mass.", "These masses can depend strongly on the U, and with the same U two codes differed by a quarter in one of our tests. Real carriers in such a crystal may hop as small polarons, which are left out.", "In reality an actinide's 5f bands are much changed by spin–orbit coupling and by correlation, which are left out, so the figures for any edge that is made of them are only a rough guide.", "The remaining notes are on the crystal's structure and ground state.", "A partly filled 5f shell has several states in r²SCAN, and a calculation can end in one that is up to 0.1 eV per atom above the lowest, with another gap and another ranking of the magnetic orders.", "The ground state's moments on neptunium are the spins alone, without the orbital moments that spin–orbit coupling brings. The real moments on neptunium, and their order, may be quite different, or they may vanish.", "r²SCAN puts the filled 5f levels of neptunium too high and the empty ones too low, so the real gap may be much wider than r²SCAN's, as it was by 1.5 to 2 eV in our tests of three dioxides.", "With spin–orbit coupling a gap in r²SCAN+U is usually too narrow, so it needn't be nearer the real one than the gap without.", "r²SCAN+U can choose the wrong magnetic order, or give one to a crystal that really has none."], "caution": "Some of these results are doubtful; see the notes after them.", "structure": {"cell": {"a": 7.023, "b": 9.612, "c": 7.921, "beta": 114.33}, "sites": [["Sr", "4e", 0, 0.3306, 0.25], ["Co", "4e", 0, 0.6874, 0.25], ["Np", "4a", 0, 0, 0], ["O", "4e", 0, 0.0748, 0.25], ["O", "8f", 0.0975, 0.199, 0.598], ["O", "8f", 0.1968, 0.4488, 0.9134]], "relaxed_in": "r²SCAN+U (U = 2.3 eV on Co)", "starting_structure": "a calculated one from the Alexandria database"}, "values": {"electron_mass_mₑ": 2.5, "electron_masses_by_direction_mₑ": {"at 2° from c": 1.1, "along b": 6.1, "at 2° from the normal to the bc plane": 11}, "electron_density_of_states_mass_mₑ": 2.0, "effective_density_of_conduction_states_at_300_K_per_cm3": 7.3e+19, "conduction_bottom_at": "Γ", "distance_to_the_next_conduction_band_of_its_spin_eV": 0.07, "distance_to_the_conduction_bottom_of_the_other_spin_eV": 0.28, "hole_mass_mₑ": 3.1, "hole_masses_by_direction_mₑ": {"at 14° from [101]": 3.4, "across that direction": 3.0}, "hole_density_of_states_mass_mₑ": 1.8, "effective_density_of_valence_states_at_300_K_per_cm3": 6e+19, "valence_top_at": "Γ", "distance_to_the_next_valence_band_of_its_spin_eV": 0.19, "distance_to_the_valence_top_of_the_other_spin_eV": 0.19}, "ground_state": {"method": "r²SCAN+U", "program": "dft", "energy_above_hull_meV_per_atom": 46, "magnetic_order": "ferromagnetic"}, "notes_on_the_results": {"on_the_method": {"known_error": "We have no test on magnets or on bands as narrow as its holes', whose masses depend strongly on the functional and the U, and whose real carriers often hop as small polarons."}}, "run_times": {"this_property": ["r²SCAN+U single point with band energies, 5 runs (16 atoms, 192 k-points, spin-polarised): from 45 s (bands at 257 k-points) to 2.2 min (bands at 320 k-points) on 16 vCPUs, summing to 6.6 min.", "BoltzTraP2, band interpolation and Boltzmann transport (16 atoms, 13 bands, 585 irreducible k-points): 10 s on 4 vCPUs (AMD EPYC).", "Together these used 1.8 vCPU-hours."]}}